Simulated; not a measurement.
{"formula": "SrB12H12", "space_group": "P31c", "property": "spin–orbit splittings at the band edges", "method": {"name": "r²SCAN with spin–orbit coupling", "program": "dft", "known_error": "In our tests on 11 semiconductors with no atom heavier than tellurium, r²SCAN's split-off energies were typically 5% under the measured ones (in Carrier and Wei, arXiv:cond-mat/0403409), while its gaps are usually too narrow, and its spin splittings have had only one test against measurement (Sakano et al., arXiv:1205.3005)."}, "notes": ["The bands, and so the gap, were made self-consistent with spin–orbit coupling, with no atom moved.", "Coordinates of k are in the reciprocal axes of the conventional cell.", "The remaining notes are on the crystal's structure and ground state.", "The gap in r²SCAN is typically 20 to 30% too narrow, by our tests."], "values": {"r²SCAN_gap_without_the_coupling_eV": 6.38, "r²SCAN_gap_with_the_coupling_eV": 6.38, "valence_top_at": "near k = (0.33, −0.17, 0.17)", "conduction_bottom_at": "Γ", "valence_spin_splitting_meV": 0, "conduction_spin_splitting_meV": 0, "conduction_spin_splitting_coefficient_α_eV_Å": "under 0.05"}, "structure": {"cell": {"a": 7.039, "c": 11.436}, "sites": [["Sr", "2b", "1/3", "2/3", -0.0002], ["B", "6c", 0.0724, 0.4723, 0.3441], ["B", "6c", 0.137, 0.7327, 0.4003], ["B", "6c", 0.1721, 0.5451, 0.4888], ["B", "6c", 0.2128, 0.7084, 0.2552], ["H", "6c", 0.0005, 0.7801, 0.9217], ["H", "6c", 0.0614, 0.4585, 0.573], ["H", "6c", 0.1119, 0.4466, 0.8207], ["H", "6c", 0.1266, 0.7392, 0.1727]], "relaxed_in": "r²SCAN", "starting_structure": "a calculated one from the Materials Project"}, "ground_state": {"method": "r²SCAN", "program": "dft", "energy_above_hull_meV_per_atom": 0, "magnetic_order": "none"}, "notes_on_the_results": {"notes": ["Without the coupling, neither edge is a threefold level that lies clear of the other bands, so no split-off energy is given.", "Spins at the valence edge: the band's two branches lie within 1 meV of each other. The edge is a valley away from the k-points at which time reversal makes them meet, so it has no linear coefficient.", "Spins at the conduction edge: the band's two branches lie within 1 meV of each other. Near Γ they have no splitting that is linear in k, or one with a coefficient under 0.05 eV Å."]}, "run_times": {"this_property": ["r²SCAN+SOC single point with band energies (50 atoms, 32 k-points, with a search for the band edges over many further k-points): 66 s on 16 vCPUs (AMD EPYC)."]}}